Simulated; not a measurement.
{"material": "amorphous Ge₁₆Te₆₃Se₂₁", "family": "selector and phase-change alloys", "design": {"base": "Te", "second": "Se", "second_percent": 21, "third": "Ge", "third_percent": 16, "fourth": null, "fourth_percent": 0}, "nominal_atomic_percent": {"Ge": 16.0, "Se": 21.0, "Te": 63.0}, "method": "One cell of this glass, which learned potentials quenched from the melt and DFT then relaxed. One cell's values scatter about the glass's. The melts were cooled under a load, which was chosen to bring six trial glasses near their measured densities. So fast a quench leaves more disorder than a real glass has, and the composition may really crystallise or unmix. The cells were relaxed in r²SCAN+rVV10 at one k-point, without spin, first by VASP and then more tightly by our DFT code, which moved this cell's atoms by up to 1.13 Å. The density, the neighbours, the spectrum and HSE06's levels are our DFT code's, of the cells as it left them. The moduli, the formation energy and any dielectric constant are VASP's, of the cells as VASP had left them. A cell counts as relaxed if no force is over 0.15 eV/Å. A learned potential proposes how the ions follow a strain or a field, and directions in which it slides are pinned. That can leave one cell's modulus a fifth too high. The moduli are Voigt's averages, an upper bound. Neighbours are counted within 0.4 Å of the sum of their covalent radii but not across four-membered rings, and their means are over the atoms. The mean bond length averages each kind of bond's median. The formation energy is from the elements' crystals and molecules, whose runs had their own cutoff and k-meshes, with no correction. The electrons' responses are plain r²SCAN's. The spectrum is our DFT code's, of independent electrons on a 2×2×2 mesh, with the empty bands raised by HSE06's shift. Tauc's line is fitted where α is 100,000 to 400,000 per cm. The index is at 1550 nm, from that spectrum alone. The index leaves out the defects' absorption, below the Tauc gap or under 0.25 eV in r²SCAN. From that cut up to the foot of the range of Tauc's fit, or to 0.2 eV above the cut if that is higher, ε₂ is capped by a curve of Tauc's form, (1 − cut/E)², which is scaled to meet the spectrum there, so that ε₂ falls to zero with no step. That shape is a choice. The cut, and the share of ε₂ that the cap keeps, are the whole glass's. A nearly gapless cell's index can be a fifth from the others'. In plain r²SCAN this cell's gap is 0.65 eV at Γ, but 0.38 eV on the spectrum's mesh, so a gap at Γ overstates its band gap.", "check_against_measurements": {"summary": "Against measurements on chalcogenide films and glasses, this method's mean error, and its root-mean-square error in a change, were: density 3% low and 4% (32 cases, and 1 with no value); Young's modulus 14% low and 20% (32 cases); index 7% high and 11% (18 cases); dielectric constant κ 4% high and 24% (8 cases, and 2 with no value); Tauc gap 22% low and 29% (27 cases). Over amorphous materials of all sorts, they were 1% high and 2% for 50 bond lengths, and 1% high and 13% for 53 coordination numbers. Between like materials the Tauc gap did no better than predicting no change. There were too few cases to judge dielectric constant κ. No formation energy or thermal conductivity was compared. The check didn't have the cap on the spectrum, or our DFT code's relaxation, spectra and levels, so the errors with those are untested.", "properties": {"density": {"bar": "met", "least_change_taken_as_resolved": "10%"}, "Young's modulus": {"bar": "missed, with an error in a change of 20%, against a bar of 13% and 44% for predicting no change", "least_change_taken_as_resolved": "22%"}, "refractive index": {"bar": "missed, with an error in a change of 11%, against a bar of 3.5% and 22% for predicting no change", "least_change_taken_as_resolved": "13%"}, "mean bond length": {"bar": "missed, with an error in a change of 2.7% among films, against a bar of 2% and 22% for predicting no change", "least_change_taken_as_resolved": "4%"}, "mean coordination number": {"bar": "missed, with an error in a change of 13% (15% among films), against a bar of 10% and 69% for predicting no change", "least_change_taken_as_resolved": "17%"}}, "failed": {"Tauc gap, between like materials": "an error in a change of 29%, against a bar of 9% and 24% for predicting no change"}}, "atoms_in_the_cell": {"Ge": 16, "Se": 21, "Te": 63}, "density_g_per_cm3": 5.273, "youngs_modulus_gpa": null, "mean_coordination": 2.42, "mean_bond_length_angstrom": 2.633, "formation_energy_ev_per_atom": 0.011, "refractive_index": 3.888, "tauc_gap_ev": 0.804, "bulk_modulus_gpa": null, "shear_modulus_gpa": null, "hse06_gap_between_levels_at_gamma_ev": 0.973, "failures": ["It gave no response to a field. As VASP had left it, its gap in r²SCAN is under 0.25 eV, which is too narrow for a finite field."], "structure_from_the_learned_potential": {"cubic_cell_side_angstrom": 14.95, "positions_angstrom": {"Ge": [[12.966, 9.559, 6.078], [14.193, 0.034, 7.355], [8.807, 2.408, 2.299], [1.895, 9.148, 2.32], [12.851, 4.373, 14.539], [12.329, 6.05, 7.077], [10.13, 4.558, 11.738], [12.25, 12.482, 6.371], [4.864, 5.668, 4.436], [4.243, 6.837, 0.849], [9.988, 0.334, 6.973], [4.528, 8.886, 8.858], [10.634, 14.752, 4.104], [8.317, 4.5, 4.608], [12.066, 10.06, 13.126], [0.026, 3.326, 6.354]], "Se": [[10.117, 6.887, 6.755], [9.986, 9.141, 12.405], [7.341, 2.346, 4.195], [14.264, 2.287, 8.358], [0.424, 13.729, 9.063], [12.518, 13.306, 4.151], [10.833, 10.591, 6.555], [1.354, 5.168, 6.922], [7.064, 6.402, 3.891], [11.161, 1.709, 5.421], [3.906, 4.98, 2.349], [4.262, 8.985, 1.869], [10.085, 0.376, 1.873], [14.333, 11.423, 6.746], [2.321, 8.227, 8.226], [8.939, 13.758, 5.452], [13.648, 7.95, 7.638], [13.581, 5.516, 1.562], [11.293, 6.415, 10.747], [11.769, 14.025, 8.162], [13.099, 2.007, 14.756]], "Te": [[4.436, 0.171, 7.98], [1.939, 0.296, 1.319], [3.157, 1.757, 3.495], [0.318, 0.455, 11.015], [8.857, 4.706, 7.162], [0.554, 3.946, 2.249], [10.295, 4.442, 2.92], [0.887, 1.149, 5.084], [3.031, 11.451, 6.423], [13.065, 9.027, 3.529], [2.175, 6.688, 14.205], [6.687, 14.379, 2.6], [2.201, 4.61, 9.348], [9.826, 0.762, 12.73], [0.975, 9.161, 14.827], [11.603, 12.255, 14.558], [10.009, 10.158, 10.064], [10.154, 8.094, 1.005], [4.867, 3.602, 6.134], [10.463, 10.042, 2.948], [3.029, 14.857, 12.193], [5.206, 11.168, 4.465], [7.177, 9.248, 14.802], [7.211, 1.3, 11.729], [5.052, 7.661, 11.113], [11.309, 2.355, 10.99], [12.828, 8.318, 14.929], [6.254, 8.031, 7.035], [4.187, 1.661, 10.379], [8.358, 1.236, 8.828], [6.49, 6.611, 14.485], [12.746, 4.796, 9.334], [1.005, 10.434, 11.429], [1.181, 2.99, 13.215], [4.95, 2.057, 0.536], [10.293, 4.934, 14.311], [7.308, 10.412, 6.17], [13.16, 4.692, 5.043], [7.741, 7.276, 10.517], [4.884, 4.941, 8.553], [5.482, 14.647, 13.956], [13.268, 10.273, 10.809], [0.595, 13.325, 14.135], [9.831, 12.906, 10.975], [7.503, 3.013, 0.119], [4.371, 11.51, 8.851], [1.645, 11.611, 3.122], [14.322, 11.868, 1.315], [1.089, 7.388, 4.034], [14.321, 4.99, 12.482], [13.805, 1.774, 2.293], [7.571, 4.497, 11.145], [1.618, 7.816, 10.662], [3.46, 4.242, 12.314], [6.82, 13.876, 8.528], [4.663, 13.944, 4.491], [6.093, 12.071, 11.961], [4.829, 10.546, 13.901], [7.426, 11.78, 2.227], [13.166, 13.914, 12.696], [3.63, 13.077, 0.672], [8.593, 12.393, 13.389], [3.624, 7.808, 5.332]]}}, "structure_relaxed_by_dft": {"cubic_cell_side_angstrom": 15.066, "positions_angstrom": {"Ge": [[13.202, 9.806, 5.625], [14.125, 15.045, 7.39], [8.614, 2.779, 2.283], [2.214, 9.157, 2.281], [13.085, 4.286, 14.582], [12.631, 6.362, 7.062], [10.261, 4.453, 11.64], [12.171, 12.662, 5.78], [4.991, 5.885, 4.714], [4.721, 6.811, 1.143], [9.961, 0.436, 6.838], [4.426, 8.995, 9.239], [10.372, 15.062, 3.885], [8.435, 4.833, 4.74], [11.891, 9.992, 12.657], [14.755, 3.205, 6.514]], "Se": [[10.384, 7.15, 6.887], [9.695, 9.123, 12.274], [7.331, 2.733, 4.313], [13.599, 2.152, 8.309], [0.248, 13.798, 9.062], [12.243, 13.622, 3.603], [10.96, 10.629, 5.909], [0.972, 4.969, 7.429], [7.167, 6.792, 4.258], [11.092, 1.803, 5.234], [4.217, 5.0, 2.64], [4.623, 8.957, 2.239], [9.656, 0.673, 1.72], [14.377, 11.861, 6.07], [2.227, 8.153, 8.736], [8.842, 13.973, 5.362], [13.964, 8.344, 7.283], [13.68, 5.504, 1.477], [11.242, 6.406, 10.661], [11.745, 13.978, 7.74], [13.248, 1.906, 14.883]], "Te": [[4.566, 0.536, 8.204], [1.951, 0.24, 1.424], [3.04, 1.871, 3.717], [0.524, 0.498, 10.935], [9.229, 4.917, 7.226], [0.577, 3.971, 2.184], [10.216, 4.728, 2.843], [0.67, 1.027, 5.305], [2.958, 11.586, 6.751], [13.371, 8.969, 3.161], [2.654, 6.592, 14.584], [6.387, 14.944, 2.934], [2.242, 3.625, 9.283], [10.142, 0.723, 12.834], [1.637, 9.175, 14.851], [11.827, 12.097, 14.383], [9.372, 10.231, 10.005], [10.888, 7.769, 0.514], [5.13, 3.804, 6.347], [10.781, 9.794, 2.419], [3.015, 14.798, 12.081], [5.178, 11.58, 4.766], [7.563, 9.51, 0.418], [7.551, 1.219, 11.96], [5.239, 7.87, 11.475], [11.555, 2.289, 11.028], [13.157, 8.256, 14.092], [6.141, 8.217, 7.338], [4.448, 1.735, 10.749], [8.644, 1.146, 9.003], [7.116, 6.786, 0.021], [13.271, 5.444, 9.424], [0.368, 10.666, 11.5], [1.208, 2.574, 13.573], [4.915, 1.771, 0.688], [10.53, 4.76, 14.213], [7.149, 10.618, 6.535], [13.257, 4.803, 5.077], [7.616, 7.06, 10.331], [4.65, 4.939, 8.81], [5.532, 14.432, 14.019], [12.952, 10.403, 10.344], [0.735, 13.452, 14.298], [9.826, 12.887, 10.975], [7.254, 3.275, 0.115], [4.199, 11.622, 9.189], [1.672, 11.627, 3.011], [14.592, 11.699, 1.193], [1.207, 7.419, 3.926], [14.835, 4.801, 12.707], [13.963, 1.797, 2.312], [7.651, 4.316, 11.29], [1.444, 8.165, 11.157], [3.824, 3.567, 13.6], [6.843, 14.139, 8.634], [4.324, 14.381, 4.774], [6.114, 11.955, 12.407], [5.1, 10.371, 14.58], [7.293, 12.392, 2.519], [13.4, 13.813, 12.778], [3.714, 13.129, 0.815], [8.792, 12.417, 13.458], [3.494, 7.867, 5.59]]}}, "structure_as_vasp_had_left_it": {"cubic_cell_side_angstrom": 15.078, "positions_angstrom": {"Ge": [[13.189, 9.758, 5.748], [14.305, 15.016, 7.367], [8.698, 2.622, 2.294], [2.234, 9.203, 2.395], [13.028, 4.304, 14.564], [12.509, 6.269, 7.052], [10.198, 4.575, 11.671], [12.269, 12.658, 5.955], [4.979, 5.817, 4.714], [4.653, 6.865, 1.154], [10.031, 0.37, 6.878], [4.359, 8.932, 9.245], [10.51, 14.984, 3.935], [8.406, 4.672, 4.736], [11.919, 10.066, 12.774], [14.871, 3.197, 6.443]], "Se": [[10.271, 7.057, 6.816], [9.714, 9.255, 12.197], [7.332, 2.558, 4.273], [13.983, 2.145, 8.379], [0.432, 13.764, 9.062], [12.433, 13.59, 3.764], [10.974, 10.671, 6.013], [1.038, 5.082, 7.181], [7.178, 6.656, 4.248], [11.155, 1.752, 5.279], [4.153, 5.018, 2.619], [4.633, 9.001, 2.238], [9.817, 0.539, 1.749], [14.44, 11.748, 6.253], [2.155, 8.188, 8.645], [8.955, 13.896, 5.389], [13.836, 8.236, 7.407], [13.707, 5.523, 1.43], [11.248, 6.526, 10.721], [11.815, 14.009, 7.891], [13.317, 1.943, 14.836]], "Te": [[4.55, 0.323, 8.075], [1.887, 0.208, 1.385], [3.158, 1.79, 3.578], [0.438, 0.342, 11.004], [9.146, 4.814, 7.24], [0.585, 3.98, 2.088], [10.243, 4.632, 2.889], [0.798, 1.087, 5.161], [3.004, 11.516, 6.755], [13.389, 8.986, 3.26], [2.537, 6.608, 14.684], [6.449, 14.689, 2.855], [2.105, 4.199, 9.322], [10.072, 0.885, 12.737], [1.41, 9.141, 15.033], [11.834, 12.133, 14.519], [9.714, 10.408, 9.938], [10.747, 7.804, 0.689], [5.015, 3.704, 6.319], [10.757, 9.797, 2.606], [3.044, 14.92, 12.235], [5.272, 11.457, 4.847], [7.514, 9.43, 0.196], [7.442, 1.377, 11.861], [4.906, 7.725, 11.512], [11.471, 2.448, 10.883], [13.026, 8.245, 14.25], [6.181, 8.086, 7.462], [4.351, 1.71, 10.634], [8.596, 1.189, 8.928], [6.948, 6.739, 14.94], [13.076, 5.302, 9.422], [0.527, 10.464, 11.711], [1.27, 2.844, 13.413], [4.938, 2.0, 0.639], [10.463, 4.792, 14.261], [7.242, 10.464, 6.697], [13.217, 4.719, 5.075], [7.532, 7.342, 10.677], [4.737, 4.953, 8.761], [5.508, 14.74, 14.111], [13.099, 10.413, 10.496], [0.665, 13.438, 14.278], [9.923, 13.108, 11.044], [7.355, 3.204, 0.131], [4.245, 11.569, 9.205], [1.741, 11.705, 3.027], [14.596, 11.672, 1.206], [1.216, 7.507, 4.086], [14.676, 4.969, 12.641], [13.948, 1.839, 2.281], [7.571, 4.484, 11.355], [1.422, 7.942, 11.087], [3.574, 4.012, 12.598], [6.884, 14.095, 8.629], [4.457, 14.224, 4.767], [6.17, 12.08, 12.267], [5.148, 10.579, 14.415], [7.465, 12.179, 2.658], [13.363, 13.846, 12.781], [3.725, 13.225, 0.776], [8.772, 12.527, 13.457], [3.586, 7.856, 5.644]]}}, "notes_on_the_results": {"why_null": "Values of youngs_modulus_gpa, bulk_modulus_gpa and shear_modulus_gpa that aren't known to be sound are left out."}, "run_times": ["melt and quench on a learned NEP in LAMMPS, and an anneal on PET-MAD-S 1.6, 6 runs (100 atoms): 1,037 to 1,092 s each on 4 vCPUs (AMD EPYC, Intel Xeon).", "r²SCAN+rVV10 relaxation in our DFT code, 6 runs (100 atoms): 92 to 450 s each on 8 vCPUs (AMD EPYC, Intel Xeon).", "r²SCAN optical spectrum and HSE06 levels in our DFT code, 6 runs (100 atoms): 141 to 219 s each on 16 vCPUs (AMD EPYC, Intel Xeon)."]}